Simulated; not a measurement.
{"material": "Sn(100) on ZrO₂(001) (tetragonal zirconia structure)", "family": "metal films on oxides and halides", "design": {"metal": "Sn(100)", "substrate": "t-ZrO2(001)"}, "interface": "Sn(100) on ZrO₂(001) (tetragonal zirconia structure)", "metal_structure": "β-tin", "model": "A clean film on a clean face, at 0 K. It is strained to a common cell with at least six of its atoms to a layer, and never to a smaller one or a multiple of that, even where the two lattices match, so it usually meets the face at many different sites. The work of adhesion is the work to part them, or twice the metal's surface energy if that is less. The contact angle follows from it by the Young–Dupré equation.", "method": "r²SCAN+rVV10 with PAW at 450 eV, in the DFT code. The learned potential PET-MAD searched for the face's reconstruction and the film's placing, and DFT relaxed the lowest that it found, with the ceramic's lower half held and the film's outer layers rigid. There is no dipole correction. Each material's crystal and surface energy, and an insulator's band edges, were calculated once beforehand, and aren't among this design's timed runs.", "check_against_measurements": {"summary": "The work of adhesion was compared with published wetting, mostly read at second hand (Harding 1970, Ogino 1973, Li 1992, Gladkikh 2015, and others). Nearly all is of liquid drops, whose works were divided by 0.78, the median ratio of the liquids' measured tensions to the calculated surface energies. On 46 pairs, changes were 0.73 J/m² off, against 0.84 for predicting none, but changes of substrate alone were no better than predicting none, and Fe, Co and Ni on silica came out about 1 J/m² too low. So the least change is supported only for a change of metal. A single contact angle, fitted to all pairs, does better, at 0.60. Pairs that reacted in the laboratory were left out, though some are allowed here, such as Ti on MgO. The angle was not scored, and the height and the barrier are unchecked. Three pairs that were found later, on Y₂O₃ and BaTiO₃, were missed by 0.4 to 0.6 J/m², and leave those figures nearly as they are. Only 16 of the listed crystals were compared, so the rest are unchecked, as are films of Sb, Bi and compounds.", "properties": {"work of adhesion": {"bar": "missed, with an error in a change of 0.73 J/m² where at most 0.45 was allowed, and 73% of signs right where 80% were needed", "least_change_taken_as_resolved": "0.8 J/m²"}}, "failed": {"a work of adhesion's change between two substrates": "an error in a change of 0.68 J/m², against a bar of 0.45 and 0.60 for predicting no change"}}, "work_of_adhesion_J_per_m2": 0.46, "work_to_part_J_per_m2": 0.46, "work_to_part_before_sides_relax_J_per_m2": 0.6, "work_to_part_by_PET_MAD_J_per_m2": 0.19, "contact_angle_degrees": 103, "metal_surface_energy_J_per_m2": 0.59, "ceramic_surface_energy_mean_of_both_faces_J_per_m2": 1.67, "first_layer_above_highest_ceramic_atom_angstrom": 2.52, "first_layer_to_nearest_ceramic_atom": {"Sn–O": {"least_angstrom": 2.49, "mean_angstrom": 2.97}, "Sn–Zr": {"least_angstrom": 3.32, "mean_angstrom": 3.83}}, "area_angstrom2": 142.0, "film_principal_strains": [0.0279, -0.0669], "angle_as_laid_between_film_shortest_in_plane_bond_and_face_shortest_repeat_degrees": 18.4, "k_mesh": [3, 2, 1], "electron_barrier_with_HSE06_edges_eV": 1.26, "ceramic_HSE06_gap_on_its_mesh_eV": 5.71, "barrier_range_over_the_middle_atoms_eV": 0.33, "barrier_definition": "The bulk's HSE06 conduction edge, lined up on the electrostatic potential at the slab's middle atoms, less the slab's r²SCAN+rVV10 Fermi level. The range is the span of those atoms' line-ups. That span is between single sites of a thin, relaxed slab, and isn't the mean's error. In 101 test designs the innermost atoms alone moved the mean by at most about 0.25 eV.", "bulk_HSE06_and_r2SCAN_edges_seconds_on_16_CPUs": 43, "structure_relaxed_by_PET_MAD": {"cell_angstrom": [[3.593, 10.78, 0.0], [-10.78, 7.187, 0.0], [0.0, 0.0, 32.398]], "elements": ["O", "O", "O", "O", "O", "O", "O", "O", "O", "O", "O", "Zr", "Zr", "Zr", "Zr", "Zr", "Zr", "Zr", "Zr", "Zr", "Zr", "Zr", "O", "O", "O", "O", "O", "O", "O", "O", "O", "O", "O", "O", "O", "O", "O", "O", "O", "O", "O", "O", "O", "O", "Zr", "Zr", "Zr", "Zr", "Zr", "Zr", "Zr", "Zr", "Zr", "Zr", "Zr", "O", "O", "O", "O", "O", "O", "O", "O", "O", "O", "O", "O", "O", "O", "O", "O", "O", "O", "O", "O", "O", "O", "Zr", "Zr", "Zr", "Zr", "Zr", "Zr", "Zr", "Zr", "Zr", "Zr", "Zr", "O", "O", "O", "O", "O", "O", "O", "O", "O", "O", "O", "O", "O", "O", "O", "O", "O", "O", "O", "O", "O", "O", "Zr", "Zr", "Zr", "Zr", "Zr", "Zr", "Zr", "Zr", "Zr", "Zr", "Zr", "O", "O", "O", "O", "O", "O", "O", "O", "O", "O", "O", "Sn", "Sn", "Sn", "Sn", "Sn", "Sn", "Sn", "Sn", "Sn", "Sn", "Sn", "Sn", "Sn", "Sn", "Sn", "Sn", "Sn", "Sn", "Sn", "Sn", "Sn", "Sn", "Sn", "Sn", "Sn", "Sn", "Sn", "Sn", "Sn", "Sn", "Sn", "Sn", "Sn", "Sn", "Sn", "Sn", "Sn", "Sn", "Sn", "Sn", "Sn", "Sn", "Sn", "Sn", "Sn", "Sn", "Sn", "Sn", "Sn", "Sn", "Sn", "Sn", "Sn", "Sn", "Sn", "Sn", "Sn", "Sn", "Sn", "Sn", "Sn", "Sn", "Sn", "Sn"], "positions_angstrom": [[-5.426, 7.185, 5.5], [-5.426, 10.779, 5.5], [-5.426, 14.372, 5.5], [-1.832, 3.592, 5.5], [-1.832, 7.185, 5.5], [-1.832, 10.779, 5.5], [-1.832, 14.372, 5.5], [-9.019, 7.185, 5.5], [-9.019, 10.779, 5.5], [1.761, 7.185, 5.5], [1.761, 10.779, 5.5], [-7.224, 7.185, 6.444], [-7.224, 10.779, 6.444], [-7.224, 14.372, 6.444], [-3.631, 3.592, 6.444], [-3.631, 7.185, 6.444], [-3.631, 10.779, 6.444], [-3.631, 14.372, 6.444], [3.556, 10.779, 6.444], [-0.037, 3.592, 6.444], [-0.037, 7.185, 6.444], [-0.037, 10.779, 6.444], [-7.218, 8.982, 7.387], [-7.218, 12.576, 7.387], [-7.218, 16.169, 7.387], [-3.624, 5.389, 7.387], [-3.624, 8.982, 7.387], [-3.624, 12.576, 7.387], [-7.218, 5.389, 7.387], [-0.031, 1.795, 7.387], [-0.031, 5.389, 7.387], [-0.031, 8.982, 7.387], [-0.031, 12.576, 7.387], [-5.412, 7.186, 8.101], [-5.412, 10.779, 8.101], [-5.412, 14.373, 8.101], [-1.818, 3.592, 8.101], [-1.818, 7.186, 8.101], [-1.818, 10.779, 8.101], [-1.818, 14.373, 8.101], [-9.006, 7.186, 8.101], [-9.006, 10.779, 8.101], [1.775, 7.186, 8.101], [1.775, 10.779, 8.101], [-5.389, 8.983, 9.085], [-5.389, 12.576, 9.085], [-5.389, 16.17, 9.085], [-1.796, 5.389, 9.085], [-1.796, 8.983, 9.085], [-1.796, 12.576, 9.085], [-5.389, 5.389, 9.085], [-8.983, 8.983, 9.085], [-8.983, 12.576, 9.085], [1.798, 8.983, 9.085], [-1.796, 1.796, 9.085], [-7.187, 8.984, 10.118], [-7.187, 12.577, 10.118], [-7.187, 16.171, 10.118], [-3.594, 5.39, 10.118], [-3.594, 8.984, 10.118], [-3.594, 12.577, 10.118], [-7.187, 5.39, 10.118], [0.0, 1.797, 10.118], [0.0, 5.39, 10.118], [-0.0, 8.984, 10.118], [0.0, 12.577, 10.118], [-5.402, 7.174, 10.775], [-5.396, 10.781, 10.772], [-5.386, 14.359, 10.76], [-1.807, 3.589, 10.751], [-1.81, 7.19, 10.794], [-1.811, 10.769, 10.814], [-5.404, 3.583, 10.803], [-8.986, 7.182, 10.758], [-8.993, 10.782, 10.754], [1.785, 7.192, 10.739], [1.789, 10.778, 10.735], [-7.187, 7.122, 11.731], [-7.188, 10.723, 11.716], [-7.184, 14.338, 11.689], [-3.582, 3.57, 11.724], [-3.601, 7.168, 11.736], [-3.603, 10.733, 11.75], [-3.597, 14.295, 11.754], [-7.185, 17.966, 11.694], [0.0, 3.616, 11.703], [0.013, 7.22, 11.716], [0.02, 10.773, 11.719], [-7.358, 8.934, 12.737], [-7.334, 12.545, 12.705], [-7.3, 16.152, 12.692], [-3.788, 5.368, 12.737], [-3.906, 8.95, 12.71], [-3.766, 12.512, 12.784], [-7.367, 5.326, 12.75], [-0.112, 1.806, 12.702], [-0.164, 5.416, 12.723], [-0.127, 8.994, 12.749], [-0.158, 12.554, 12.728], [-5.63, 7.105, 13.516], [-5.652, 10.739, 13.494], [-5.596, 14.331, 13.443], [-1.953, 3.614, 13.445], [-2.002, 7.243, 13.569], [-2.013, 10.721, 13.639], [-2.016, 14.294, 13.578], [-9.173, 7.164, 13.453], [-9.157, 10.77, 13.446], [1.66, 7.176, 13.412], [1.694, 10.79, 13.405], [-5.488, 8.926, 14.346], [-5.614, 12.543, 14.344], [-5.518, 16.137, 14.312], [-1.88, 5.413, 14.394], [-1.816, 8.968, 14.618], [-1.916, 12.514, 14.537], [-5.455, 5.318, 14.422], [-9.151, 8.967, 14.328], [1.653, 5.386, 14.326], [1.772, 8.984, 14.293], [-1.897, 1.809, 14.319], [-7.358, 8.867, 15.417], [-7.367, 12.545, 15.344], [-7.26, 16.146, 15.317], [-3.695, 5.366, 15.336], [-3.792, 8.998, 15.358], [-3.885, 12.609, 15.469], [-7.362, 5.334, 15.435], [-0.118, 1.805, 15.313], [-0.085, 5.391, 15.338], [0.087, 8.987, 15.37], [-0.05, 12.582, 15.309], [-6.157, 27.118, 18.07], [-9.275, 22.524, 18.022], [-8.803, 28.846, 17.705], [-11.909, 24.485, 18.06], [-11.382, 30.773, 17.733], [-14.59, 26.48, 17.65], [-14.17, 32.615, 18.066], [-6.55, 20.897, 18.017], [-9.372, 19.384, 18.096], [-8.95, 25.576, 17.724], [-12.063, 21.227, 17.861], [-11.558, 27.536, 18.031], [-14.684, 23.17, 17.696], [-14.246, 29.51, 18.06], [-17.421, 24.879, 18.038], [-6.232, 23.971, 18.094], [-6.838, 17.78, 20.997], [-6.406, 24.057, 21.041], [-9.592, 19.541, 21.03], [-9.074, 25.801, 20.812], [-12.288, 21.343, 20.852], [-11.812, 27.635, 21.006], [-14.924, 23.161, 21.029], [-14.479, 29.452, 21.025], [-5.892, 27.044, 21.039], [-9.059, 22.521, 20.98], [-8.667, 28.822, 20.801], [-11.755, 24.33, 20.999], [-11.316, 30.621, 21.044], [-14.455, 26.147, 21.02], [-13.96, 32.438, 21.004], [-6.332, 20.758, 20.983], [-6.378, 27.337, 23.965], [-9.522, 22.846, 23.965], [-9.073, 29.134, 23.965], [-12.217, 24.642, 23.965], [-11.768, 30.931, 23.965], [-14.912, 26.439, 23.965], [-14.463, 32.728, 23.965], [-6.827, 21.049, 23.965], [-9.073, 19.252, 23.965], [-8.624, 25.541, 23.965], [-11.768, 21.049, 23.965], [-11.319, 27.337, 23.965], [-14.463, 22.846, 23.965], [-14.014, 29.134, 23.965], [-17.158, 24.642, 23.965], [-5.928, 23.744, 23.965], [-7.051, 17.904, 26.898], [-6.602, 24.193, 26.898], [-9.747, 19.701, 26.898], [-9.297, 25.99, 26.898], [-12.442, 21.498, 26.898], [-11.992, 27.787, 26.898], [-15.137, 23.295, 26.898], [-14.688, 29.583, 26.898], [-5.704, 26.888, 26.898], [-8.848, 22.396, 26.898], [-8.399, 28.685, 26.898], [-11.543, 24.193, 26.898], [-11.094, 30.482, 26.898], [-14.238, 25.99, 26.898], [-13.789, 32.278, 26.898], [-6.153, 20.6, 26.898]]}, "structure_relaxed_by_DFT": {"cell_angstrom": [[3.593, 10.78, 0.0], [-10.78, 7.187, 0.0], [0.0, 0.0, 32.398]], "elements": ["O", "O", "O", "O", "O", "O", "O", "O", "O", "O", "O", "Zr", "Zr", "Zr", "Zr", "Zr", "Zr", "Zr", "Zr", "Zr", "Zr", "Zr", "O", "O", "O", "O", "O", "O", "O", "O", "O", "O", "O", "O", "O", "O", "O", "O", "O", "O", "O", "O", "O", "O", "Zr", "Zr", "Zr", "Zr", "Zr", "Zr", "Zr", "Zr", "Zr", "Zr", "Zr", "O", "O", "O", "O", "O", "O", "O", "O", "O", "O", "O", "O", "O", "O", "O", "O", "O", "O", "O", "O", "O", "O", "Zr", "Zr", "Zr", "Zr", "Zr", "Zr", "Zr", "Zr", "Zr", "Zr", "Zr", "O", "O", "O", "O", "O", "O", "O", "O", "O", "O", "O", "O", "O", "O", "O", "O", "O", "O", "O", "O", "O", "O", "Zr", "Zr", "Zr", "Zr", "Zr", "Zr", "Zr", "Zr", "Zr", "Zr", "Zr", "O", "O", "O", "O", "O", "O", "O", "O", "O", "O", "O", "Sn", "Sn", "Sn", "Sn", "Sn", "Sn", "Sn", "Sn", "Sn", "Sn", "Sn", "Sn", "Sn", "Sn", "Sn", "Sn", "Sn", "Sn", "Sn", "Sn", "Sn", "Sn", "Sn", "Sn", "Sn", "Sn", "Sn", "Sn", "Sn", "Sn", "Sn", "Sn", "Sn", "Sn", "Sn", "Sn", "Sn", "Sn", "Sn", "Sn", "Sn", "Sn", "Sn", "Sn", "Sn", "Sn", "Sn", "Sn", "Sn", "Sn", "Sn", "Sn", "Sn", "Sn", "Sn", "Sn", "Sn", "Sn", "Sn", "Sn", "Sn", "Sn", "Sn", "Sn"], "positions_angstrom": [[-5.426, 7.185, 5.5], [-5.426, 10.779, 5.5], [-5.426, 14.372, 5.5], [-1.832, 3.592, 5.5], [-1.832, 7.185, 5.5], [-1.832, 10.779, 5.5], [-1.832, 14.372, 5.5], [-9.019, 7.185, 5.5], [-9.019, 10.779, 5.5], [1.761, 7.185, 5.5], [1.761, 10.779, 5.5], [-7.224, 7.185, 6.444], [-7.224, 10.779, 6.444], [-7.224, 14.372, 6.444], [-3.631, 3.592, 6.444], [-3.631, 7.185, 6.444], [-3.631, 10.779, 6.444], [-3.631, 14.372, 6.444], [3.556, 10.779, 6.444], [-0.037, 3.592, 6.444], [-0.037, 7.185, 6.444], [-0.037, 10.779, 6.444], [-7.218, 8.982, 7.387], [-7.218, 12.576, 7.387], [-7.218, 16.169, 7.387], [-3.624, 5.389, 7.387], [-3.624, 8.982, 7.387], [-3.624, 12.576, 7.387], [-7.218, 5.389, 7.387], [-0.031, 1.795, 7.387], [-0.031, 5.389, 7.387], [-0.031, 8.982, 7.387], [-0.031, 12.576, 7.387], [-5.412, 7.186, 8.101], [-5.412, 10.779, 8.101], [-5.412, 14.373, 8.101], [-1.818, 3.592, 8.101], [-1.818, 7.186, 8.101], [-1.818, 10.779, 8.101], [-1.818, 14.373, 8.101], [-9.006, 7.186, 8.101], [-9.006, 10.779, 8.101], [1.775, 7.186, 8.101], [1.775, 10.779, 8.101], [-5.389, 8.983, 9.085], [-5.389, 12.576, 9.085], [-5.389, 16.17, 9.085], [-1.796, 5.389, 9.085], [-1.796, 8.983, 9.085], [-1.796, 12.576, 9.085], [-5.389, 5.389, 9.085], [-8.983, 8.983, 9.085], [-8.983, 12.576, 9.085], [1.798, 8.983, 9.085], [-1.796, 1.796, 9.085], [-7.187, 8.984, 10.118], [-7.187, 12.577, 10.118], [-7.187, 16.171, 10.118], [-3.594, 5.39, 10.118], [-3.594, 8.984, 10.118], [-3.594, 12.577, 10.118], [-7.187, 5.39, 10.118], [0.0, 1.797, 10.118], [0.0, 5.39, 10.118], [0.0, 8.984, 10.118], [0.0, 12.577, 10.118], [-5.389, 7.181, 10.74], [-5.386, 10.774, 10.722], [-5.384, 14.367, 10.722], [-1.799, 3.6, 10.741], [-1.801, 7.188, 10.765], [-1.799, 10.78, 10.781], [-5.392, 3.584, 10.765], [-8.977, 7.183, 10.722], [-8.986, 10.786, 10.721], [1.791, 7.193, 10.711], [1.794, 10.784, 10.706], [-7.184, 7.138, 11.735], [-7.184, 10.757, 11.715], [-7.19, 14.372, 11.708], [-3.588, 3.597, 11.748], [-3.6, 7.169, 11.754], [-3.606, 10.749, 11.753], [-3.602, 14.319, 11.745], [-7.188, 17.99, 11.706], [0.004, 3.645, 11.726], [0.009, 7.228, 11.735], [0.02, 10.806, 11.738], [-7.23, 8.954, 12.7], [-7.211, 12.567, 12.677], [-7.163, 16.181, 12.671], [-3.65, 5.38, 12.714], [-3.673, 8.963, 12.724], [-3.693, 12.54, 12.726], [-7.219, 5.339, 12.727], [0.012, 1.831, 12.684], [0.021, 5.432, 12.706], [0.033, 9.014, 12.708], [0.044, 12.588, 12.708], [-5.476, 7.132, 13.44], [-5.483, 10.744, 13.396], [-5.456, 14.358, 13.404], [-1.771, 3.667, 13.461], [-1.808, 7.232, 13.523], [-1.829, 10.789, 13.572], [-1.836, 14.296, 13.526], [-9.008, 7.18, 13.399], [-8.984, 10.782, 13.405], [1.838, 7.205, 13.373], [1.858, 10.809, 13.361], [-5.442, 8.943, 14.327], [-5.432, 12.548, 14.308], [-5.451, 16.158, 14.311], [-1.784, 5.446, 14.469], [-1.812, 9.002, 14.554], [-1.773, 12.545, 14.582], [-5.436, 5.327, 14.41], [-8.99, 8.979, 14.315], [1.817, 5.406, 14.303], [1.809, 9.011, 14.288], [-1.736, 1.833, 14.31], [-7.235, 8.904, 15.352], [-7.201, 12.523, 15.304], [-7.201, 16.167, 15.284], [-3.652, 5.492, 15.271], [-3.742, 9.051, 15.322], [-3.742, 12.584, 15.379], [-7.303, 5.379, 15.375], [0.04, 1.784, 15.293], [0.095, 5.447, 15.306], [0.115, 9.017, 15.296], [0.139, 12.538, 15.293], [-6.115, 27.116, 18.058], [-9.197, 22.507, 17.826], [-8.773, 28.843, 17.596], [-11.844, 24.449, 18.007], [-11.357, 30.728, 17.91], [-14.529, 26.321, 17.877], [-14.14, 32.576, 17.98], [-6.495, 20.858, 17.99], [-9.532, 19.45, 18.083], [-8.984, 25.669, 17.612], [-12.168, 21.343, 17.608], [-11.61, 27.589, 18.058], [-14.771, 23.168, 17.843], [-14.304, 29.459, 18.002], [-17.571, 24.936, 17.965], [-6.32, 23.996, 18.014], [-6.761, 17.715, 20.92], [-6.319, 24.008, 20.963], [-9.503, 19.511, 20.998], [-9.003, 25.764, 20.671], [-12.2, 21.293, 20.649], [-11.707, 27.607, 20.987], [-14.846, 23.139, 20.946], [-14.392, 29.408, 20.962], [-6.047, 27.122, 20.982], [-9.198, 22.601, 20.814], [-8.766, 28.889, 20.666], [-11.877, 24.411, 20.936], [-11.442, 30.735, 20.944], [-14.568, 26.252, 20.922], [-14.114, 32.512, 20.927], [-6.48, 20.821, 20.935], [-6.397, 27.356, 23.918], [-9.541, 22.864, 23.918], [-9.092, 29.152, 23.918], [-12.236, 24.661, 23.918], [-11.787, 30.949, 23.918], [-14.931, 26.457, 23.918], [-14.482, 32.746, 23.918], [-6.846, 21.067, 23.918], [-9.092, 19.27, 23.918], [-8.642, 25.559, 23.918], [-11.787, 21.067, 23.918], [-11.338, 27.356, 23.918], [-14.482, 22.864, 23.918], [-14.033, 29.152, 23.918], [-17.177, 24.661, 23.918], [-5.947, 23.762, 23.918], [-7.07, 17.923, 26.851], [-6.621, 24.211, 26.851], [-9.766, 19.72, 26.851], [-9.316, 26.008, 26.851], [-12.461, 21.516, 26.851], [-12.011, 27.805, 26.851], [-15.156, 23.313, 26.851], [-14.706, 29.602, 26.851], [-5.723, 26.907, 26.851], [-8.867, 22.415, 26.851], [-8.418, 28.703, 26.851], [-11.562, 24.212, 26.851], [-11.113, 30.5, 26.851], [-14.257, 26.008, 26.851], [-13.808, 32.297, 26.851], [-6.172, 20.618, 26.851]]}, "run_times": ["search of a film's placings with PET-MAD (196 atoms): 216 s on 16 vCPUs (AMD EPYC).", "r²SCAN+rVV10 relaxation of a slab, 5 runs (64 to 196 atoms): 101 to 1,310 s each on 16 vCPUs (AMD EPYC, Intel Xeon).", "r²SCAN+rVV10 levels of a slab (196 atoms): 200 s on 16 vCPUs (AMD EPYC)."]}